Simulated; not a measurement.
{"formula": "C13H9NO2", "space_group": "P2_1", "property": "spin–orbit splittings at the band edges", "method": {"name": "r²SCAN with spin–orbit coupling", "program": "dft", "known_error": "In our tests on 11 semiconductors with no atom heavier than tellurium, r²SCAN's split-off energies were typically 5% under the measured ones (in Carrier and Wei, arXiv:cond-mat/0403409), while its gaps are usually too narrow, and its spin splittings have had only one test against measurement (Sakano et al., arXiv:1205.3005)."}, "notes": ["The bands, and so the gap, were made self-consistent with spin–orbit coupling, with no atom moved.", "Coordinates of k are in the reciprocal axes of the conventional cell.", "The remaining notes are on the crystal's structure and ground state.", "In a crystal of molecules, the gap in r²SCAN+rVV10 was typically 35 to 45% narrower than by G₀W₀ in our tests."], "values": {"r²SCAN_gap_without_the_coupling_eV": 2.95, "r²SCAN_gap_with_the_coupling_eV": 2.95, "valence_top_at": "zone-boundary point k = (0.5, 0, −0.5)", "conduction_bottom_at": "zone-boundary point k = (0.5, 0, −0.5)", "valence_spin_splitting_meV": 0, "valence_spin_splitting_coefficient_α_eV_Å": "under 0.05", "conduction_spin_splitting_meV": 0, "conduction_spin_splitting_coefficient_α_eV_Å": "under 0.05"}, "structure": {"cell": {"a": 5.839, "b": 3.732, "c": 21.518, "beta": 91.01}, "sites": [["C", "2a", 0.0071, 0, 0.0965], ["C", "2a", 0.0391, 0.0977, 0.1581], ["C", "2a", 0.063, 0.3705, 0.4009], ["C", "2a", 0.1296, 0.301, 0.2885], ["C", "2a", 0.1789, 0.0581, 0.0536], ["C", "2a", 0.1922, 0.5147, 0.4495], ["C", "2a", 0.245, 0.258, 0.1781], ["C", "2a", 0.2786, 0.3644, 0.2428], ["C", "2a", 0.3833, 0.2158, 0.0731], ["C", "2a", 0.3903, 0.5789, 0.362], ["C", "2a", 0.3976, 0.6464, 0.4254], ["C", "2a", 0.417, 0.3155, 0.1347], ["C", "2a", 0.4574, 0.1628, 0.6869], ["H", "2a", 0.0307, 0.6618, 0.7179], ["H", "2a", 0.0968, 0.5478, 0.8093], ["H", "2a", 0.1023, 0.7417, 0.601], ["H", "2a", 0.1531, 0.3758, 0.918], ["H", "2a", 0.1401, 0.5219, 0.4973], ["H", "2a", 0.152, 0.9787, 0.0056], ["H", "2a", 0.4241, 0.9414, 0.8506], ["H", "2a", 0.4653, 0.2795, 0.5497], ["H", "2a", 0.518, 0.2622, 0.0399], ["O", "2a", 0.2805, 0.3327, 0.6817], ["O", "2a", 0.4819, 0.5411, 0.2545], ["N", "2a", 0.1844, 0.4089, 0.3481]], "relaxed_in": "r²SCAN+rVV10", "starting_structure": "a measured one from the Crystallography Open Database"}, "ground_state": {"method": "r²SCAN+rVV10", "program": "dft", "energy_above_hull_meV_per_atom": 237, "magnetic_order": "none"}, "notes_on_the_results": {"notes": ["Without the coupling, neither edge is a threefold level that lies clear of the other bands, so no split-off energy is given.", "Spins at the valence edge: the band's two branches lie within 1 meV of each other. Near the zone-boundary point k = (0.5, 0, −0.5) they have no splitting that is linear in k, or one with a coefficient under 0.05 eV Å.", "Spins at the conduction edge: the band's two branches lie within 1 meV of each other. Near the zone-boundary point k = (0.5, 0, −0.5) they have no splitting that is linear in k, or one with a coefficient under 0.05 eV Å."]}, "run_times": {"this_property": ["r²SCAN single point (50 atoms, 20 k-points): 9 s on 4 vCPUs (AMD EPYC).", "r²SCAN single point (50 atoms, 80 k-points): 21 s on 16 vCPUs (Intel Xeon).", "r²SCAN single point with band energies, 3 runs (50 atoms, 20 k-points): from 21 s (bands at 20 k-points) to 38 s (bands at 29 k-points) on 16 vCPUs (Intel Xeon), summing to 94 s.", "r²SCAN+SOC single point with band energies (50 atoms, 20 k-points, with a search for the band edges over many further k-points): 2.6 min on 16 vCPUs (Intel Xeon).", "Together these used 74 vCPU-minutes."]}}